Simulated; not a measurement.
{"series": "The Al adatom on RhAl (CsCl type)", "what_changes": "the face", "about": "These values are gathered from the members' own records, and the series may have further members that aren't given here. A pair of members is compared in the methods that have both. The methods disagree on it if two put it in opposite orders, each by more than any stated margin, and it's otherwise too close to tell if one is within that margin. Signs are counted likewise. A percentage is null where the mean size is within the margin. Agreement between methods doesn't show that they're right.", "quantities": [{"quantity": "its migration barrier in the easiest direction, in eV", "methods_and_checks": ["Plane-wave DFT, on the structures of each member's meta-GGA, which began from a learned potential's search. PBEsol and RPBE are single points. A migration barrier is the highest saddle of the lowest route found on which the defect advances without end, over the lowest form that has the same atoms, which needn't lie on that route. The faces are bare and relaxed, and are ideal cuts unless a note says otherwise. A plane's energy here is the mean of an ideal cut's two sides, so a single face of another plane can be lower. This method missed its lab check. The main method differed from 11 measured barriers of a metal's own adatom, on faces of Al, Cu, Ir, Rh and W, by 22% on average (9 too high), and gave no value for 1 more. Our limit for passing is 20%. Vacancies, formation energies and compounds' faces are unchecked."], "members": [{"member": "(100)"}, {"member": "(110)", "note": "Its cell has 80 sites.", "r²SCAN": 0.76, "PBEsol": 0.79, "RPBE": 0.65}, {"member": "(111)", "note": "Its cell has 99 sites. In r²SCAN the Al adatom on (111) forms for under 0.15 eV, so in equilibrium this face wouldn't stay as it was cut.", "r²SCAN": 1.03, "PBEsol": 0.93, "RPBE": 0.86}, {"member": "(210)", "note": "Its cell has 84 sites.", "r²SCAN": 0.23, "PBEsol": 0.2, "RPBE": 0.23}, {"member": "(211)", "note": "Its cell has 64 sites. In r²SCAN the Al adatom on (211) forms for under 0.15 eV, so in equilibrium this face wouldn't stay as it was cut. In r²SCAN the Rh vacancy on (211) forms for under 0.15 eV, so in equilibrium this face wouldn't stay as it was cut.", "r²SCAN": 1.4, "PBEsol": 1.45, "RPBE": 1.2}]}, {"quantity": "its activation energy in the easiest direction, with its effective formation from the bulk at the exact composition, in eV", "methods_and_checks": ["Plane-wave DFT, on the structures of each member's meta-GGA, which began from a learned potential's search. PBEsol and RPBE are single points. A migration barrier is the highest saddle of the lowest route found on which the defect advances without end, over the lowest form that has the same atoms, which needn't lie on that route. The faces are bare and relaxed, and are ideal cuts unless a note says otherwise. A plane's energy here is the mean of an ideal cut's two sides, so a single face of another plane can be lower. This method missed its lab check. The main method differed from 11 measured barriers of a metal's own adatom, on faces of Al, Cu, Ir, Rh and W, by 22% on average (9 too high), and gave no value for 1 more. Our limit for passing is 20%. Vacancies, formation energies and compounds' faces are unchecked."], "members": [{"member": "(100)"}, {"member": "(110)", "note": "Its cell has 80 sites.", "r²SCAN": 1.57, "PBEsol": 1.61, "RPBE": 1.45}, {"member": "(210)", "note": "Its cell has 84 sites.", "r²SCAN": 1.61, "PBEsol": 1.54, "RPBE": 1.44}, {"member": "(211)", "note": "Its cell has 64 sites. In r²SCAN the Al adatom on (211) forms for under 0.15 eV, so in equilibrium this face wouldn't stay as it was cut. In r²SCAN the Rh vacancy on (211) forms for under 0.15 eV, so in equilibrium this face wouldn't stay as it was cut.", "RPBE": 1.39}]}]}